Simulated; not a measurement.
{"formula": "CuScSnSe3", "space_group": "Cmcm", "property": "refractive index and optical absorption", "method": {"name": "r²SCAN by independent particles, moved to HSE06's gap, without excitons, local fields, phonons or spin–orbit coupling", "program": "dft", "known_error": "In our tests on 54 crystals with direct gaps over 1.2 eV, it missed the refractive index measured below the gap by 3% on average, while Abbe numbers were about a quarter too high, and absorption near the edge was often only half the measured."}, "notes": ["The onsets share the error of HSE06's gap. In our tests on 80 compounds of Cu or Ag, HSE06 missed the measured gap by 0.35 eV on average, and was usually too narrow.", "Coordinates of k are in the reciprocal axes of the conventional cell.", "The remaining notes are on the crystal's structure and ground state.", "r²SCAN puts Cu's and Ag's filled d levels too high, so such a compound's gap is typically 0.6 to 1.1 eV too narrow, and can close."], "caution": "Some of these results are doubtful; see the notes after them.", "values": {"refractive_index_at_long_wavelengths": 3.43, "electronic_permittivity": 11.8, "refractive_index_at_589_nm": 4.28, "refractive_index_at_589_nm_by_polarisation": {"along a": 4.31, "along b": 4.17, "along c": 4.36}, "birefringence_at_long_wavelengths": 0.136, "birefringence_at_589_nm": 0.196, "abbe_number": null, "onset_of_direct_absorption_at_1_per_μm_eV": 1.92, "onset_above_band_gap_eV": 0.59, "onset_of_direct_absorption_at_10_per_μm_eV": 2.43, "direct_absorption_at_589_nm_per_μm": 3.5, "efficiency_of_an_ideal_solar_cell_0.5_μm_thick_by_direct_absorption_percent": 16.1}, "structure": {"cell": {"a": 3.914, "b": 13.302, "c": 10.116}, "sites": [["Cu", "4c", 0, 0.4699, 0.25], ["Sc", "4a", 0, 0, 0], ["Sn", "4c", 0, 0.7604, 0.25], ["Se", "4c", 0, 0.0805, 0.25], ["Se", "8f", 0, 0.3625, 0.0583]], "relaxed_in": "r²SCAN", "starting_structure": "a calculated one from the Open Quantum Materials Database"}, "ground_state": {"method": "r²SCAN", "program": "dft", "energy_above_hull_meV_per_atom": 50, "magnetic_order": "none"}, "notes_on_the_results": {"notes": ["Every transition is moved up by 0.58 eV, which makes the least direct gap 1.79 eV, as in HSE06. The band gap in HSE06 is 1.33 eV, and without phonons nothing is absorbed between the two.", "The transition across r²SCAN's least direct gap, at the zone-boundary point k = (0, 1, 0), is weak: its Kane energy 2|p|²/m is 0.42 eV, as a mean over polarisations (1.3 along a, 0.00 along b and 0.00 along c). The first transition at that point whose mean Kane energy is 1 eV or more lies 0.81 eV higher.", "Some polarisation reaches 1 per μm at 1.81 eV, and at 2.02 eV all of them do, a spread of 0.21 eV. By axis, it is first reached at 1.81 eV along a, 1.98 eV along b and 2.02 eV along c.", "Up to 9 eV, the mean ε₂, smoothed by 0.1 eV, has a peak of 21 at 3.3 eV.", "Light of 589 nm lies above the direct gap, so the index there is the real part of a complex one, which we haven't tested and which can change fast with the wavelength. The mean index rises by 0.8867 from 656 to 486 nm, for an Abbe number of 3.7, which doesn't count, since the crystal absorbs at or near those wavelengths.", "Sunlight (AM1.5G) offers 35.3 mA/cm² above the band gap of 1.33 eV, of which a film 500 nm thick on a mirror, with no reflection at its front, absorbs 17.2 by direct transitions. With only the radiative loss of a perfect absorber with that gap, a film's efficiency would be 16.1%. With so indirect a gap a real film also absorbs with a phonon's help, as silicon does, and could be far more efficient.", "Spin–orbit coupling, which is left out, narrows the least direct gap by 0.06 eV, and may move the onsets by as much."]}, "run_times": {"this_property": ["HSE06 single point with band energies (12 atoms, 81 k-points, bands at 7 k-points): 59 s on 16 vCPUs (Intel Xeon).", "HSE06 single point (12 atoms, 81 k-points): 34 s on 16 vCPUs (AMD EPYC).", "r²SCAN single point with independent-particle optics (12 atoms, 144 k-points, 152 bands, k·p interpolation between the k-points): 1.9 min on 4 vCPUs (Intel Xeon).", "r²SCAN single point with independent-particle optics (12 atoms, 144 k-points, 1 k-point for the optics, 28 empty bands): 46 s on 4 vCPUs (Intel Xeon).", "Together these used 36 vCPU-minutes."]}}